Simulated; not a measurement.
{"formula": "C6H4N6O8Pb3", "space_group": "C2/c", "property": "Bader charges", "method": {"name": "r²SCAN+rVV10, with Bader's analysis of the density", "program": "our DFT code", "known_error": "In our tests on over 100 crystals, our DFT code's and VASP's mean charges of an element differed by 0.01 e in the median, and by about 0.3 e at most, in perchlorates, where our DFT code's match a calculation with all the electrons."}, "notes": ["Sites are numbered by element in the order of the structure's list, and are given only where an element's atoms differ by 0.05 e or more.", "A Bader charge is not an oxidation state: in a salt it's usually smaller, and in an alloy it also counts how the atoms share the space.", "Our own script averages the atoms' charges, and gives any maximum of the density on a bond between two like atoms of a non-metal or metalloid to those atoms.", "The values leave out spin–orbit coupling.", "The remaining notes are on the crystal's structure and ground state.", "The gap in r²SCAN+rVV10 is typically 20 to 30% too narrow, by our tests.", "With spin–orbit coupling a gap in r²SCAN+rVV10 is usually too narrow, so it needn't be nearer the real one than the gap without."], "caution": "The crystal's structure or ground state is in some doubt; see the notes after the results.", "values": {"mean_charges_e": {"Pb": 1.45, "C": 1.93, "O": -1.27, "N": -1.34, "H": 0.57}, "charges_of_unlike_sites_e": {"C1": 1.93, "C2": 1.95, "C3": 1.89, "O1": -1.23, "O2": -1.29, "O3": -1.28, "O4": -1.28, "H1": 0.59, "H2": 0.54}, "mean_basin_volumes_Å3": {"Pb": 22.9, "C": 3.8, "O": 15.0, "N": 12.8, "H": 2.2}}, "structure": {"cell": {"a": 16.641, "b": 6.478, "c": 12.402, "beta": 117.24}, "sites": [["Pb", "4e", 0, 0.2092, 0.25], ["Pb", "8f", 0.0625, 0.293, 0.6114], ["C", "8f", 0.1706, 0.0042, 0.9648], ["C", "8f", 0.167, 0.4961, 0.9409], ["C", "8f", 0.2467, 0.1022, 0.3577], ["O", "8f", 0.0413, 0.3465, 0.0955], ["O", "8f", 0.1003, 0.0255, 0.9772], ["O", "8f", 0.0936, 0.4634, 0.8472], ["O", "8f", 0.2468, 0.1816, 0.2651], ["N", "8f", 0.1679, 0.0585, 0.36], ["N", "8f", 0.1709, 0.4299, 0.544], ["N", "8f", 0.2531, 0.0419, 0.0625], ["H", "8f", 0.0972, 0.2781, 0.1096], ["H", "8f", 0.2539, 0.0854, 0.143]], "relaxed_in": "r²SCAN+rVV10", "starting_structure": "a measured one from the Crystallography Open Database"}, "ground_state": {"method": "r²SCAN+rVV10", "program": "our DFT code", "energy_above_hull_meV_per_atom": 9, "magnetic_order": "none"}, "notes_on_the_results": {"notes": ["The remaining notes are on the crystal's structure and ground state.", "The ground state's band edges weren't searched for again with spin–orbit coupling, so its gap with that may be too wide."]}, "run_times": {"this_property": ["Our DFT code, r²SCAN+rVV10 single point with Bader charges (54 atoms, 72 k-points): 37 s on 16 vCPUs (AMD EPYC)."]}}